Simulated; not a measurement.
{"formula": "C5H4CdN2O5", "space_group": "P2_1/c", "property": "orbital make-up of the electronic states", "method": {"name": "r²SCAN+rVV10, with Löwdin's projections of the states", "program": "our DFT code", "known_error": "In our tests on 61 crystals, our DFT code and VASP agreed within 0.05 eV on a centre and 1 point on a share nine times in ten, but another choice of orbitals often changes a share by 10 to 60% of itself, and typically moves a centre by 0.1 eV, or by 0.3 for an early metal's d and 0.7 for a metal's p."}, "notes": ["Our DFT code projects the states on free atoms' orbitals, made orthogonal by Löwdin's method, and our own script averages over energy, so counts and shares are approximate.", "A shell's centre is the mean energy of the middle 80% of its filled states, over all its element's atoms, and its marks are the means around their 10% and 90% points. Its count includes its share of the bonds, so a formally empty shell has one too.", "In our tests against measurement (in arXiv:1505.05245 and arXiv:2007.11150), r²SCAN put the d states of Zn and Cd 1.6 to 3.2 eV too high.", "Energies are from the valence-band top, and states are counted down to −12 eV, or −17 for Cd 4d. A shell may have gaps between its marks, so its centre is a mean and needn't be a level. Weight in a distant band can pull a mark far out, and the centre too.", "The shares of the highest filled and the lowest empty state are means over any states that are degenerate with them. Those within 0.3 eV can differ, since a flatter band nearby can outweigh that state.", "The rest of the states lies in shells that aren't named, such as most elements' outer s, or in no orbital, as between the atoms. Most metals' empty p shells aren't projected on, so their neighbours' counts and shares take in part of that weight.", "The remaining notes are on the crystal's structure and ground state.", "The gap in r²SCAN+rVV10 is typically 20 to 30% too narrow, by our tests."], "caution": "Some of these results are doubtful; see the notes after them.", "values": {"filled_shells": {"Cd 4d": {"electrons_per_atom": 10.0, "centre_eV": -6.37, "lower_mark_eV": -7.2, "upper_mark_eV": -4.6}, "C 2p": {"electrons_per_atom": 2.3, "centre_eV": -5.72, "lower_mark_eV": -10.6, "upper_mark_eV": -0.8}, "O 2p": {"electrons_per_atom": 4.8, "centre_eV": -3.36, "lower_mark_eV": -7.6, "upper_mark_eV": -0.8}, "N 2p": {"electrons_per_atom": 3.7, "centre_eV": -5.15, "lower_mark_eV": -10.4, "upper_mark_eV": -1.4}, "H 1s": {"electrons_per_atom": 0.5, "centre_eV": -7.47, "lower_mark_eV": -10.3, "upper_mark_eV": -4.5}}, "shares_within_0.3_eV_of_the_valence_band_top_percent": {"C 2p": 74, "O 2p": 17, "N 2p": 8, "the rest": 1}, "shares_within_0.3_eV_of_the_conduction_band_bottom_percent": {"C 2p": 54, "O 2p": 27, "N 2p": 13, "the rest": 5}, "shares_of_the_highest_filled_state_percent": {"C 2p": 71, "O 2p": 19, "N 2p": 8, "the rest": 1}, "shares_of_the_lowest_empty_state_percent": {"C 2p": 55, "O 2p": 26, "N 2p": 14, "the rest": 4}}, "structure": {"cell": {"a": 6.275, "b": 9.92, "c": 10.862, "beta": 109.76}, "sites": [["Cd", "4e", 0.0557, 0.0693, 0.1684], ["C", "4e", 0.0872, 0.2186, 0.8958], ["C", "4e", 0.1874, 0.1544, 0.4618], ["C", "4e", 0.2378, 0.5617, 0.9625], ["C", "4e", 0.3102, 0.1176, 0.5895], ["C", "4e", 0.4264, 0.1887, 0.7141], ["O", "4e", 0.0155, 0.2176, 0.7737], ["O", "4e", 0.0721, 0.1164, 0.9636], ["O", "4e", 0.3187, 0.6271, 0.4331], ["O", "4e", 0.4082, 0.1833, 0.2164], ["O", "4e", 0.458, 0.6166, 0.6931], ["N", "4e", 0.1471, 0.0409, 0.3849], ["N", "4e", 0.3367, 0.5193, 0.0855], ["H", "4e", 0.2368, 0.6655, 0.9322], ["H", "4e", 0.3848, 0.6214, 0.5291], ["H", "4e", 0.4379, 0.6206, 0.3949], ["H", "4e", 0.4269, 0.5804, 0.1635]], "relaxed_in": "r²SCAN+rVV10", "starting_structure": "a measured one from the Crystallography Open Database"}, "ground_state": {"method": "r²SCAN+rVV10", "program": "our DFT code", "energy_above_hull_meV_per_atom": 119, "magnetic_order": "none"}, "notes_on_the_results": {"notes": ["What a shell has below the lowest energy that is counted, as in the 2s bands of N, O and F, is left out, so its count can be short. That limit may run through a band here, so the marks and centres of C 2p, N 2p and H 1s may depend on it."]}, "run_times": {"this_property": ["Our DFT code, r²SCAN+rVV10 single point with density of states (68 atoms, 36 k-points, 324-point k-mesh for the density of states): 5.9 min on 16 vCPUs (AMD EPYC)."]}}